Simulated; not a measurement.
{"formula": "Hf2V3Mo", "space_group": "R-3m", "property": "relaxed structure and formation energy", "method": {"name": "r²SCAN", "program": "dft", "known_error": "On magnetic metals in our tests, it missed measured formation enthalpies by 0.08 eV per atom and volumes by 2% on average. Its competing phases and elements may have used any of our builds. Put on one zero, their energies agreed within 0.13 meV per atom in nine of ten, but about one magnetic run in fifty ended in another state."}, "notes": ["A learned potential took the relaxation's first steps, and DFT finished it. No distortion of lower symmetry was looked for, except any that an order of spins or orbitals brings, so the crystal may be unstable against one.", "The values with spin–orbit coupling rest on a further run, with no atom moved and the spins started along c. All the others leave it out.", "The hull is built from a list of measured and predicted phases of these elements, in the same method. Most of those were relaxed by a learned potential and then loosely by DFT, which in a few left the potential's cell as it was.", "In our tests the cohesive energies of 22 transition metals missed by 0.4 eV per atom on average, and a compound carries its elements' errors in proportion.", "The states at the Fermi level are averaged over about 0.1 eV.", "The formation energy is relative to hcp Hf, bcc V and bcc Mo.", "Our list of phases has no other structure of this formula, so none was compared."], "caution": "Some of these results are doubtful; see the notes after them.", "structure": {"cell": {"a": 5.308, "c": 12.231}, "sites": [["Hf", "6c", 0, 0, 0.3743], ["V", "9d", 0.5, 0, 0.5], ["Mo", "3a", 0, 0, 0]], "relaxed_in": "r²SCAN", "before_relaxation": {"source": "a calculated one from the Alexandria database", "space_group": "R-3m", "cell": {"a": 5.302, "c": 12.39}, "sites": [["Hf", "6c", 0, 0, 0.3745], ["V", "9d", 0.5, 0, 0.5], ["Mo", "3a", 0, 0, 0]]}}, "values": {"formation_energy_eV_per_atom": -0.075, "energy_above_hull_meV_per_atom": 0, "cohesive_energy_eV_per_atom": 5.47, "band_gap_eV": 0.0, "states_at_fermi_level_per_eV_per_atom": 1.3, "unenhanced_sommerfeld_coefficient_mJ_per_K2_per_mol_of_atoms": 3.06, "density_g_per_cm3": 10.11, "volume_Å3_per_atom": 16.58, "magnetic_order": "ferrimagnetic", "kind_of_order_is_decided_in_this_method": false, "net_moment_μB_per_formula_unit": 0.13, "formation_energy_with_spin_orbit_eV_per_atom": -0.081, "band_gap_with_spin_orbit_eV": 0.0, "states_at_fermi_level_with_spin_orbit_per_eV_per_atom": 1.28, "dimensions_of_bonding": 3, "is_polar": false, "nearest_neighbours_Å": {"V–Mo": 2.55, "Hf–V": 2.97}, "neighbours": {"Hf": "9 V (3 at 2.97 and 6 at 3.07 Å), 4 Hf (1 at 3.08 and 3 at 3.22 Å) and 3 Mo at 3.11 Å", "V": "2 Mo at 2.55 Å, 4 V at 2.65 Å and 6 Hf (2 at 2.97 and 4 at 3.07 Å) [icosahedron]", "Mo": "6 V at 2.55 Å and 6 Hf at 3.11 Å [icosahedron]"}, "lowest_mixture_of_other_formulas": [{"formula": "HfVMo", "space_group": "Imma", "share_of_atoms": 0.423, "formation_energy_eV_per_atom": -0.141, "structure_is_by_analogy": true}, {"formula": "V14Mo", "space_group": "P-1", "share_of_atoms": 0.385, "formation_energy_eV_per_atom": -0.04, "structure_is_from": "our own calculations"}, {"formula": "Hf", "share_of_atoms": 0.192}], "energy_above_that_mixture_meV_per_atom": 0}, "notes_on_the_results": {"notes": ["The relaxed crystal is itself among the listed phases, one from Alexandria.", "The magnetic order is undecided, since the lowest states are too close to rank with confidence. DFT often gives a metal weak moments that the real one lacks, so this one's may not be real."]}, "run_times": {"relaxation_and_ground_state": ["The learned potential PET-OMat, first guess at the structure, which DFT may not use (6 atoms): 11 s on 4 vCPUs (AMD EPYC).", "r²SCAN single point, 9 runs: from 7 s (6 atoms, 7×7×7 k-mesh, light settings) to 29 s (12 atoms, 200 k-points, spin-polarised, light settings) on 4 vCPUs (AMD EPYC), summing to 2.2 min.", "r²SCAN single point, 3 runs (spin-polarised): from 22 s (6 atoms, 900 k-points) to 25 s (6 atoms, 1,024 k-points) on 16 vCPUs (AMD EPYC), summing to 72 s.", "r²SCAN relaxation, 4 runs (6 atoms, spin-polarised): from 16 s (432 k-points, 8 steps) to 42 s (1,024 k-points, 4 steps) on 16 vCPUs (AMD EPYC), summing to 99 s.", "r²SCAN single point, 2 runs (12 atoms, spin-polarised, light settings): 95 s (200 k-points) and 1.8 min (216 k-points) on 16 vCPUs (AMD EPYC).", "r²SCAN single point with band energies (6 atoms, 1,024 k-points, bands at 629 k-points, spin-polarised): 36 s on 16 vCPUs (AMD EPYC).", "r²SCAN single point with density of states (6 atoms, 6×6×6 k-mesh, 12×12×12 k-mesh for the density of states, spin-polarised): 14 s on 16 vCPUs (AMD EPYC).", "r²SCAN+SOC single point with density of states (6 atoms, 6×6×6 k-mesh, 12×12×12 k-mesh for the density of states): 44 s on 16 vCPUs (AMD EPYC).", "Together these used 2.2 vCPU-hours."]}}